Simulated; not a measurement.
{"formula": "Sr2CoRhO5", "space_group": "Cmc2_1", "property": "effective masses", "method": {"name": "r²SCAN+U without spin–orbit coupling or phonons, as the bare bands' conductivity masses, averaged over each edge's carriers at 300 K", "program": "The DFT code and BoltzTraP2 26.3.1"}, "notes": ["A carrier's mass is the harmonic mean over directions.", "The distance to the next band is the least at one k-point, among the states within 0.1 eV of the edge.", "The masses are averaged over magnetic domains.", "The moments are held in their order, which a real crystal may have lost at 300 K. Another order, even of nearly the same energy, can halve or double a heavy mass.", "Values are capped at 50 mₑ. A heavier mass is only rough, and the interpolation's noise can make it far too light.", "These masses can depend strongly on the U, and with the same U two codes differed by a quarter in one of our tests. Real carriers in such a crystal may hop as small polarons, which are left out.", "The remaining notes are on the crystal's structure and ground state.", "In our tests on oxides, the gap in r²SCAN with a U missed measured ones by 0.5 eV on average, and was about as often too wide as too narrow.", "r²SCAN+U can choose the wrong magnetic order, or give one to a crystal that really has none."], "caution": "Some of these results are doubtful; see the notes after them.", "values": {"electron_mass_mₑ": 8.8, "electron_masses_by_direction_mₑ": {"along b": 4.3, "along c": 14, "along a": 29}, "electron_density_of_states_mass_mₑ": 8.2, "effective_density_of_conduction_states_at_300_K_per_cm3": 5.9e+20, "distance_to_the_next_conduction_band_of_its_spin_eV": 0.0, "hole_mass_mₑ": 7.5, "hole_masses_by_direction_mₑ": {"along a": 2.8, "along b": 43, "along c": "over 50"}, "hole_density_of_states_mass_mₑ": 14, "effective_density_of_valence_states_at_300_K_per_cm3": 1.3e+21, "distance_to_the_next_valence_band_of_its_spin_eV": 0.0}, "structure": {"cell": {"a": 3.314, "b": 13.695, "c": 10.189}, "sites": [["Sr", "4a", 0, 0.1104, 0], ["Sr", "4a", 0, 0.1426, 0.3706], ["Co", "4a", 0, 0.4617, 0.2268], ["Rh", "4a", 0, 0.2086, 0.6589], ["O", "4a", 0, 0.0587, 0.6384], ["O", "4a", 0, 0.2847, 0.0341], ["O", "4a", 0, 0.3158, 0.2834], ["O", "4a", 0, 0.3626, 0.6783], ["O", "4a", 0, 0.5027, 0.3919]], "relaxed_in": "r²SCAN+U (U = 2.3 eV on Co)", "starting_structure": "a calculated one from the Alexandria database"}, "ground_state": {"method": "r²SCAN+U", "program": "dft", "energy_above_hull_meV_per_atom": 59, "magnetic_order": "antiferromagnetic"}, "notes_on_the_results": {"notes": ["Holes: 2.75 mₑ along a, 43.2 along b and 84 along c, with a harmonic mean of 7.52. Their density-of-states mass, with all bands and valleys, is 14.0 mₑ. At the edge's own wavevector, the next band of its spin lies 0.03 eV lower. Among the states within 0.1 eV of the edge, that vertical distance falls to zero.", "HSE06 puts a band edge in another valley, so the masses may differ from these.", "The gap of these bands, 0.91 eV, is well under HSE06's, 2.18, but HSE06 can overstate the gaps of such compounds, so either may be the nearer.", "The magnetic cell is twice as large as the crystal's primitive cell. That folds the bands, so the next band can be the same one, brought from another wavevector."], "on_the_method": {"known_error": "We have no test on magnets or on bands as narrow as its electrons' and holes', whose masses depend strongly on the functional and the U, and whose real carriers often hop as small polarons."}}, "run_times": {"this_property": ["r²SCAN+U single point with band energies, 5 runs (36 atoms, 90 k-points, spin-polarised): from 51 s (bands at 1 k-point) to 7.9 min (bands at 320 k-points) on 16 vCPUs (AMD EPYC), summing to 22 min.", "BoltzTraP2, band interpolation and Boltzmann transport (36 atoms, 24 bands, 281 irreducible k-points): 6 s on 4 vCPUs (AMD EPYC).", "Together these used 5.8 vCPU-hours."]}}